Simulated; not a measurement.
{"formula": "BaNi8As4", "space_group": "I4/m", "property": "relaxed structure and formation energy", "method": {"name": "r²SCAN", "program": "dft", "known_error": "On compounds other than oxides and halides in our tests, it missed measured formation enthalpies by 0.06 eV per atom and volumes by 1.6% on average. Its competing phases and elements may have used any of our builds. Put on one zero, their energies agreed within 0.13 meV per atom in nine of ten, but about one magnetic run in fifty ended in another state."}, "notes": ["A learned potential took the relaxation's first steps, and DFT finished it. No distortion of lower symmetry was looked for, except any that an order of spins or orbitals brings, so the crystal may be unstable against one.", "The hull is built from a list of measured and predicted phases of these elements, in the same method. Most of those were relaxed by a learned potential and then loosely by DFT, which in a few left the potential's cell as it was.", "In our tests the cohesive energies of 22 transition metals missed by 0.4 eV per atom on average, and a compound carries its elements' errors in proportion.", "The states at the Fermi level are averaged over about 0.1 eV.", "A label such as Ni1 counts that element's sites, in the structure's order.", "The formation energy is relative to bcc Ba, ferromagnetic fcc Ni and black As (not its usual form).", "Our list of phases has no other structure of this formula, so none was compared."], "structure": {"cell": {"a": 10.197, "c": 3.7}, "sites": [["Ba", "2a", 0, 0, 0], ["Ni", "8h", 0.0138, 0.3743, 0], ["Ni", "8h", 0.2283, 0.6567, 0], ["As", "8h", 0.2335, 0.4217, 0]], "relaxed_in": "r²SCAN", "before_relaxation": {"source": "a calculated one, made by putting other elements into a structure from the Materials Project or the Crystallography Open Database and relaxing it with the learned potential PET-OMat", "space_group": "I4/m", "cell": {"a": 10.261, "c": 3.737}, "sites": [["Ba", "2a", 0, 0, 0], ["Ni", "8h", 0.0139, 0.3737, 0], ["Ni", "8h", 0.2293, 0.658, 0], ["As", "8h", 0.2341, 0.4236, 0]]}}, "values": {"formation_energy_eV_per_atom": -0.453, "energy_above_hull_meV_per_atom": 18, "cohesive_energy_eV_per_atom": 4.36, "band_gap_eV": 0.0, "states_at_fermi_level_per_eV_per_atom": 0.63, "unenhanced_sommerfeld_coefficient_mJ_per_K2_per_mol_of_atoms": 1.49, "density_g_per_cm3": 7.83, "volume_Å3_per_atom": 14.8, "magnetic_order": "none", "dimensions_of_bonding": 3, "is_polar": false, "nearest_neighbours_Å": {"Ni–As": 2.27, "Ba–As": 3.38}, "neighbours": {"Ba": "8 As at 3.38 Å [BaAs₈ cube]", "Ni1": "3 As (1 at 2.29 and 2 at 2.35 Å) and 8 Ni (1 at 2.49, 3 at 2.58 and 4 at 2.60 Å)", "Ni2": "4 As (1 at 2.27, 1 at 2.40 and 2 at 2.53 Å) and 5 Ni (1 at 2.49, 2 at 2.58 and 2 at 2.69 Å) [NiAs₄ tetrahedron, uneven bonds, angles 94 to 118°]", "As": "7 Ni at 2.27 to 2.53 Å and 2 Ba at 3.38 Å"}, "shortest_distances_of_other_pairs_Å": {"Ba–Ni": 3.69, "Ba–Ba": 3.7}, "lowest_mixture_of_other_formulas": [{"formula": "BaNi9As5", "space_group": "P6_3/mmc", "share_of_atoms": 0.879, "formation_energy_eV_per_atom": -0.484, "structure_is_from": "the Materials Project"}, {"formula": "Ni", "share_of_atoms": 0.088}, {"formula": "Ba5As4", "space_group": "Cmce", "share_of_atoms": 0.033, "formation_energy_eV_per_atom": -1.357, "structure_is_by_analogy": true}], "energy_above_that_mixture_meV_per_atom": 18}, "notes_on_the_results": {"notes": ["Through its 8 As, Ba shares faces with 2 Ba, edges with 16 Ni, and corners with 24 Ni. Through its 3 As, Ni1 shares edges with 1 Ba and 3 Ni, and corners with 4 Ba and 12 Ni (Ni–As–Ni 68 to 132°). Through its 4 As, Ni2 shares edges with 3 Ba and 5 Ni, and corners with 2 Ba and 14 Ni (Ni–As–Ni 94 to 152°).", "The relaxed crystal is itself among the listed phases, one from OQMD.", "No lower state came from starting with parallel or opposed spins."]}, "run_times": {"relaxation_and_ground_state": ["The learned potential PET-OMat, first guess at the structure, which DFT may not use (13 atoms): 8 s on 4 vCPUs (AMD EPYC).", "r²SCAN single point, 11 runs: from 7 s (13 atoms, 160 k-points, light settings) to 2.0 min (13 atoms, 160 k-points, spin-polarised, light settings) on 4 vCPUs, summing to 5.9 min.", "r²SCAN relaxation (13 atoms, 192 k-points, 5 steps): 19 s on 4 vCPUs (Intel Xeon 6975P-C).", "r²SCAN single point with band energies (13 atoms, 324 k-points, bands at 195 k-points): 43 s on 4 vCPUs (Intel Xeon 6975P-C).", "Together these used 28 vCPU-minutes."]}}